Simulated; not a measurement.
{"formula": "ScAl7N8", "space_group": "Cm", "property": "self-trapping of a carrier as a small polaron", "of": {"carrier": "electron"}, "method": {"name": "r²SCAN supercell at one k-point, searched from several distortions in PBEsol, with the carrier's self-interaction avoided by taking its energy from an orbital of the distorted, neutral cell and its forces from a run with a twentieth of it, and corrected for the cell's size", "program": "VASP 6.6.1, with our DFT code for the permittivities, and pydefect 0.10.1 for the correction", "known_error": "In 34 cases in oxides and halides, of which only three were free holes, it agreed with measurement on whether a carrier traps itself."}, "notes": ["The supercell has 64 atoms, and its images lie 9.8 Å apart. In that cell, at one mean-value k-point, away from Γ, VASP relaxed one starting distortion with PBEsol, and then with r²SCAN the lowest that stayed localised. In r²SCAN, at that k-point, the undistorted cell's lowest empty orbital is 76% on Sc, 13% on Al and 11% on N, counting only what lies within spheres about the atoms, which would miss much of it if it is s-like. The electron's level is the energy of the lowest empty orbital of the distorted, neutral cell.", "A starting distortion around a single atom was calculated for Sc, and for no other element.", "The remaining notes are on the crystal's structure and ground state.", "The gap in r²SCAN is typically 20 to 30% too narrow, by our tests."], "structure": {"cell": {"a": 10.037, "b": 6.321, "c": 7.426, "beta": 132.42}, "sites": [["Sc", "2a", 0, 0, 0], ["Al", "2a", 0.0914, 0, 0.6677], ["Al", "2a", 0.5068, 0, 0.0055], ["Al", "2a", 0.5827, 0, 0.6645], ["Al", "4b", 0.2544, 0.253, 0.5017], ["Al", "4b", 0.3413, 0.2476, 0.1728], ["N", "2a", 0.2063, 0, 1.0004], ["N", "2a", 0.2828, 0, 0.6683], ["N", "2a", 0.7004, 0, 0.0034], ["N", "2a", 0.762, 0, 0.6476], ["N", "4b", 0.0329, 0.2643, 0.1804], ["N", "4b", 0.4455, 0.2523, 0.5033]], "relaxed_in": "r²SCAN", "starting_structure": "an ordered model of a disordered alloy, made by putting other elements into a structure from the Materials Project or the Crystallography Open Database and relaxing it with the learned potential PET-OMat"}, "values": {"trapping_energy_eV": 0.0}, "ground_state": {"method": "r²SCAN", "program": "our DFT code", "energy_above_hull_meV_per_atom": 84, "magnetic_order": "none"}, "notes_on_the_results": {"notes": ["A localised electron is only metastable, and costs 0.19 eV more than a free one at the conduction-band bottom. So the trapping energy is given as 0. Its level lies 0.41 eV below that edge, and the distortion costs 0.60 eV.", "79% of its orbital is on one Sc. The Sc's 4 bonds to N, of 2.03 to 2.07 Å, lengthen by between 0.02 and 0.14 Å.", "These energies already include pydefect's correction for the cell's small size, mostly for the ions' polarisation beyond it. It lowers the electron's energy by 0.24 eV and deepens its level by 0.47 eV, but those parts depend on the supercell, and only the totals belong to the crystal. The correction uses a high-frequency permittivity of 4.5 to 4.6 by axis, and a static permittivity of 8.4 to 10.0 by axis."]}, "run_times": {"this_property": ["Our DFT code, r²SCAN single point (16 atoms, 63 k-points): 8 s on 4 vCPUs (AMD EPYC).", "Our DFT code, r²SCAN DFPT Γ-point phonons, permittivity and Born charges with their ground state (16 atoms, 63 k-points, 63-point k-mesh for the density and further k-points of its own for the field's response): 95 s on 16 vCPUs (Intel Xeon).", "pydefect, finite-size charge corrections, 2 runs: 3 s each on 4 vCPUs (AMD EPYC)."]}}